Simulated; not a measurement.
{"title": "NH₃ forming from NH₂ and a neighbouring NH, on bare cubic TaN(100), distorted (after 3 HF)", "sort": "an anion's removal by a neighbour's proton", "process": "chemical etching, by neutral molecules or atoms in a vacuum, with no ions, light or solvent", "equation": "*NH₂ + *NH → *N + NH₃(g)", "notation": "A star marks an atom that is bound to the rest of the solid, a dot a dangling bond, and (g) one molecule or atom in the gas.", "surface": "bare cubic TaN(100), distorted. The surface had already been through *Ta + *N + HF(g) → *Ta–F + *N–H. Then came *Ta + *NH + HF(g) → *Ta–F + *NH–H. Then came *Ta + *N + HF(g) → *Ta–F + *N–H. Each earlier step gave the lowest such product that a search found, whatever its barrier. Their halogens were then tried in other places nearby, which gave the lower form from which the energies count. Paths were sought from the form before that move.", "series": [{"series": "An anion takes a neighbour's proton and leaves (the earlier steps: 3 × HF)", "what_changes": "the surface and its site", "here": "bare cubic TaN(100), distorted; NH₂"}], "method": {"slab": "The slab was cut from the bulk crystal, with 3 atomic layers. The lowest is held at the bulk's places. The best arrangements from annealing with the learned potential PET-MAD-S were at most 0.01 eV lower in DFT. For this record DFT relaxed all but the 32 held atoms of the slab's 102 (Ta₄₈N₄₈H₃F₃), in a periodic cell of 12.41 by 12.41 Å at 90° (1.54 nm²) that is 20 Å high.", "dft": "Plane-wave PAW DFT, with a cutoff of 570 eV (around which the plane waves fade out), a 3×3 mesh of k-points centred on Γ, Gaussian smearing of 0.2 eV and a dipole correction. Each gas is one molecule in a box, at the same cutoff. Structures were converged on r²SCAN+rVV10's own forces, to 0.03 eV/Å unless a doubt says otherwise, by our optimiser, in which a learned potential only chooses the next point. Each energy is then a single point with a search for lower electronic states, magnetic ones included. The values in rev-vdW-DF2 and RPBE are such single points on r²SCAN+rVV10's structures, and not those methods' own minima or saddles. RPBE has no dispersion term, so can put a state that dispersion binds, as it does a large adsorbed molecule, far too high.", "search": "Paths were searched with the potential PET-MAD (PET-MAD-S 1.6, learned from r²SCAN without spin), with D3(BJ) added. From 1 choice of reacting atoms it relaxed 98 poses with the bonds half made, tried to climb from 4 of them to saddles, and drove the bonds from 10 other starts, and found 14 paths, repeats included. 3 of the lowest paths were then tried in DFT. The record gives the lowest, preferring those without side reactions. Each saddle has a negative curvature in DFT, and was followed down on both sides. A lower path, or another reaction altogether, may exist. Beside those counts, a second search from 23 new starts, with another learned potential, offered DFT two further paths. The path that is given came from it. The lowest product was also sought by a second search, from new starts.", "zero_point_terms": "They are harmonic, from the vibrations of 15 atoms at and around the reacting bonds, with all the others held.", "warnings": "The optimiser's points go through the program's interface for dynamics, which can warn of a trajectory's energy whenever the search jumps to an unrelated structure. A real change of electronic state at a given structure shows against its single point, and is then listed as a doubt."}, "known_errors": ["This sort of step hasn't been checked against measurements. Where 17 saddles from the same search were set against experiments, mostly for small molecules on silicon and metals, r²SCAN+rVV10's energy from the gas was off by 0.38 eV on average (70% of their mean size), and too low in 16. In a related check of 14 measured bonds of H, O, Cl and I atoms to metals, r²SCAN+rVV10 overbound by a mean 12% (28% in the four with a halogen), where RPBE erred by 5%.", "In a random 44 steps with a whole barrier, a harder search from another seed moved that by a mean 0.04 eV (3%), and lowered no highest saddle by over 0.05 eV, but in two it found only a barrier 0.3 or 0.5 eV (5 or 48%) higher. Of eight with a partial or stray path, it lowered one by 1.05 eV (75% of those barriers' mean). Of 11 with no barrier, it gave a saddle in one. ", "Energies are electronic ones, extrapolated to no smearing, with no zero-point, thermal or entropy terms and no spin–orbit coupling. They hold for this slab and coverage, and the slab's size wasn't varied for this case.", "A surface that earlier steps prepared may not be in its lowest form. "], "doubts": ["Real cubic TaN has vacancies. This perfect, thin slab distorts, which lifts one top N in four and lowers the energy by about 0.17 eV for each top Ta. That pattern is this cell's, not a measured one, and an adsorbate can change it.", "Some of these results are doubtful; see the notes after them."], "reacting_bonds": {"mechanism_searched": "A proton moves from NH to NH₂, which leaves as NH₃.", "site_and_mechanism": "directly", "bonds_to_form": ["N81–H102"], "bonds_to_break": ["N84–H102"], "bonds_free_to_break_or_stay": ["N81–Ta65", "N81–Ta69"]}, "outcome": "One saddle was found on the path. The step's largest rise is from the path's end to the products apart.", "values": [{"quantity": "barrier, for a later part of the step", "definition": "The energy of the saddle less that of the surface before the step.", "eV": {"r²SCAN+rVV10": 0.85, "rev-vdW-DF2": 0.75, "RPBE": 0.64}, "agreement": "The slab's 2 methods with dispersion span 0.10 eV, or 12% of r²SCAN+rVV10's value.", "zero_point_term_to_add_eV": {"r²SCAN+rVV10": -0.14}}, {"quantity": "reverse barrier, for a part of the step", "definition": "The energy of the saddle less that of the path's end.", "eV": {"r²SCAN+rVV10": 1.34, "rev-vdW-DF2": 1.28, "RPBE": 1.2}, "agreement": "The slab's 2 methods with dispersion span 0.06 eV, or 4% of r²SCAN+rVV10's value.", "zero_point_term_to_add_eV": {"r²SCAN+rVV10": -0.19}}, {"quantity": "largest rise", "definition": "Each method's own largest rise from one state to a later one, between the reactants and the products, among the states that it calculated. In r²SCAN+rVV10 it's from the path's end to the products apart.", "eV": {"r²SCAN+rVV10": 2.0, "rev-vdW-DF2": 1.86, "RPBE": 1.26}, "agreement": "The slab's 2 methods with dispersion span 0.14 eV, or 7% of r²SCAN+rVV10's value.", "zero_point_term_to_add_eV": {"r²SCAN+rVV10": -0.15}}, {"quantity": "reaction energy", "definition": "The energy of the products apart less that of the surface before the step. It's negative where the step releases energy. The surface after was relaxed from this path's end, and may not be in its lowest form.", "eV": {"r²SCAN+rVV10": 1.51, "rev-vdW-DF2": 1.33, "RPBE": 0.7}, "agreement": "The slab's 2 methods with dispersion agree on the sign, and span 0.18 eV, or 12% of r²SCAN+rVV10's value. RPBE, without dispersion, has the same sign as r²SCAN+rVV10.", "zero_point_term_to_add_eV": {"r²SCAN+rVV10": -0.1}}, {"quantity": "reaction energy to the lowest product found", "definition": "The same equation's energy, to the lowest product of a separate search over sites and conformers, which a learned potential proposed and DFT relaxed. No path to that product was calculated. This case's series take this value. Its route or site: directly. In it Ta65 is bonded to N49, N93, N84 and N96; Ta69 is bonded to N53, N88, N85 and N84; N84 is bonded to Ta65, Ta72, Ta69, Ta37 and Ta68. The lowest product also has Ta37–N84, Ta70–F97 and Ta72–F101 formed, and Ta70–F101 and Ta80–F97 parted, which its energy includes.", "eV": {"r²SCAN+rVV10": 1.39, "rev-vdW-DF2": 1.15, "RPBE": 0.54}, "agreement": "The slab's 2 methods with dispersion agree on the sign, and span 0.24 eV, or 17% of r²SCAN+rVV10's value. RPBE, without dispersion, has the same sign as r²SCAN+rVV10."}, {"quantity": "reaction energy before anything leaves", "definition": "The energy of the path's end less that of the surface before the step.", "eV": {"r²SCAN+rVV10": -0.49, "rev-vdW-DF2": -0.54, "RPBE": -0.56}, "agreement": "The slab's 2 methods with dispersion agree on the sign, and span 0.05 eV, or 10% of r²SCAN+rVV10's value. RPBE, without dispersion, has the same sign as r²SCAN+rVV10.", "zero_point_term_to_add_eV": {"r²SCAN+rVV10": 0.05}}, {"quantity": "desorption energy of what leaves", "definition": "The energy of the products apart less that of the path's end. It includes the surface's relaxation afterwards, and no barrier to it was searched for.", "eV": {"r²SCAN+rVV10": 2.0, "rev-vdW-DF2": 1.86, "RPBE": 1.26}, "agreement": "The slab's 2 methods with dispersion agree on the sign, and span 0.14 eV, or 7% of r²SCAN+rVV10's value. RPBE, without dispersion, has the same sign as r²SCAN+rVV10.", "zero_point_term_to_add_eV": {"r²SCAN+rVV10": -0.15}}], "notes": ["The search met a form of the surface 0.11 eV below the one that it began from, and energies count from the lower. A state that doesn't share that form may be too high by about as much.", "rev-vdW-DF2's values are less sure, since the program warned of the saddle and the path's end (density in vacuum).", "In rev-vdW-DF2 the atoms' moments differ much from r²SCAN+rVV10's in the surface before the step, the saddle, the path's end and the surface after the step.", "RPBE's values are less sure, since the program warned of the surface before the step, the saddle and the path's end (density in vacuum).", "In RPBE the atoms' moments differ much from r²SCAN+rVV10's in the surface before the step, the saddle and the surface after the step."], "states": {"about": "All of these are r²SCAN+rVV10's, unless a key names another method. An atom's number is its place in the cell, and a bonded neighbour is any atom within about 1.3 times the sum of the covalent radii, which at a saddle can be a mere contact. Energies count from the surface before the step, with any arriving gas far away. An imaginary wavenumber is from DFT's curvature along a direction that the optimiser's model gave, so its size is a lower limit. Stiff vibrations are the harmonic ones above 1300 cm⁻¹, of the atoms around the reacting bonds alone. Atoms' moments are Hirshfeld's. Where a molecule has no bound empty level, its LUMO is a state of its box. A d band's centre is taken from 10 eV below the Fermi level to 5 eV above. The dipole is the whole cell's, and is positive where its positive end is on top.", "in_order": [{"state": "the surface before the step", "is": "a minimum", "energy_eV": 0.0, "lengths_Å": {"N81–H102": 2.51, "N84–H102": 1.03, "N81–Ta65": 2.19, "N81–Ta69": 2.2}, "stiff_vibrations_per_cm": [1610, 3256, 3419, 3510], "bonded_neighbours_Å": {"Ta65": "N81 2.19, N49 2.20, N96 2.21, N84 2.34, N93 2.36", "Ta69": "N81 2.20, N88 2.21, N53 2.23, N84 2.33, N85 2.41", "N81": "H100 1.02, H98 1.02, Ta65 2.19, Ta69 2.20", "N84": "H102 1.03, Ta68 2.18, Ta72 2.21, Ta69 2.33, Ta65 2.34", "H102": "N84 1.03"}, "bader_charges_e": {"Ta65": 1.64, "Ta69": 1.58, "N81": -1.34, "N84": -1.5, "H102": 0.32}, "moments_muB": {"cell": -1.5, "Ta65": -0.05, "Ta69": -0.06, "N81": 0.0, "N84": 0.0, "H102": 0.0}, "work_function_eV": 3.78, "d_band_centres_from_the_fermi_level_eV": {"Ta65": 0.22, "Ta69": 0.28}, "cell's_moment_by_method_muB": {"r²SCAN+rVV10": 1.5, "rev-vdW-DF2": 0.0, "RPBE": 0.6}, "dipole_e_Å": -0.04}, {"state": "the path's start", "is": "a minimum", "energy_eV": 0.0, "lengths_Å": {"N81–H102": 2.53, "N84–H102": 1.03, "N81–Ta65": 3.86, "N81–Ta69": 1.96}, "other_bonds_since_the_reactants": "Ta70–F97 and Ta72–F101 formed, and Ta70–F101 and Ta80–F97 parted"}, {"state": "the saddle", "is": "a saddle", "energy_eV": 0.85, "lengths_Å": {"N81–H102": 1.4, "N84–H102": 1.24, "N81–Ta65": 3.72, "N81–Ta69": 2.11}, "angles_deg": {"N84–H102–N81": 139, "Ta65–N81–H102": 41, "Ta69–N81–H102": 80}, "imaginary_wavenumber_per_cm": 1386, "stiff_vibrations_per_cm": [1357, 1477, 1560, 3470, 3562], "bonded_neighbours_Å": {"Ta65": "N49 2.15, N84 2.15, N93 2.21, N96 2.23", "Ta69": "N81 2.11, N88 2.19, N85 2.31, N53 2.32, N84 2.36", "N81": "H98 1.01, H100 1.02, Ta69 2.11", "N84": "H102 1.24, Ta68 2.13, Ta65 2.15, Ta72 2.35, Ta69 2.36", "H102": "N84 1.24"}, "bader_charges_e": {"Ta65": 1.5, "Ta69": 1.68, "N81": -1.29, "N84": -1.61, "H102": 0.49}, "moments_muB": {"cell": -0.02, "Ta65": 0.0, "Ta69": 0.0, "N81": 0.0, "N84": 0.0, "H102": 0.0}, "work_function_eV": 3.9, "dipole_e_Å": -0.14, "other_bonds_since_the_reactants": "Ta70–F97 and Ta72–F101 formed, and Ta70–F101 and Ta80–F97 parted"}, {"state": "the path's end", "is": "a minimum", "energy_eV": -0.49, "lengths_Å": {"N81–H102": 1.02, "N84–H102": 2.84, "N81–Ta65": 4.0, "N81–Ta69": 2.25}, "stiff_vibrations_per_cm": [1628, 1639, 3391, 3512, 3539], "bonded_neighbours_Å": {"Ta65": "N49 2.12, N84 2.16, N96 2.20, N93 2.22", "Ta69": "N88 2.22, N85 2.23, N53 2.23, N84 2.24, N81 2.25", "N81": "H98 1.02, H100 1.02, H102 1.02, Ta69 2.25", "N84": "Ta65 2.16, Ta68 2.19, Ta72 2.20, Ta69 2.24, Ta37 2.30", "H102": "N81 1.02"}, "bader_charges_e": {"Ta65": 1.53, "Ta69": 1.69, "N81": -1.17, "N84": -1.77, "H102": 0.44}, "moments_muB": {"cell": 0.32, "Ta65": 0.01, "Ta69": 0.01, "N81": 0.0, "N84": 0.0, "H102": 0.0}, "work_function_eV": 3.58, "dipole_e_Å": 0.12, "other_bonds_since_the_reactants": "Ta37–N84, Ta70–F97 and Ta72–F101 formed, and Ta70–F101 and Ta80–F97 parted"}, {"state": "the surface after the step", "is": "a minimum", "bonded_neighbours_Å": {"Ta65": "N49 2.12, N84 2.16, N96 2.21, N93 2.24", "Ta69": "N53 2.13, N85 2.20, N88 2.20, N84 2.23", "N84": "Ta65 2.16, Ta72 2.19, Ta68 2.21, Ta69 2.23, Ta37 2.33"}, "bader_charges_e": {"Ta65": 1.55, "Ta69": 1.55, "N84": -1.77}, "moments_muB": {"cell": 0.13, "Ta65": 0.0, "Ta69": 0.0, "N84": 0.0}, "work_function_eV": 4.04, "cell's_moment_by_method_muB": {"r²SCAN+rVV10": 0.1, "rev-vdW-DF2": 0.0, "RPBE": 0.1}, "dipole_e_Å": -0.26, "other_bonds_since_the_reactants": "Ta37–N84, Ta70–F97 and Ta72–F101 formed, and Ta70–F101 and Ta80–F97 parted"}, {"state": "the leaving gas", "is": "a molecule of NH₃", "lengths_Å": {"N81–H102": 1.01}, "stiff_vibrations_per_cm": [1669, 1669, 3475, 3591, 3592], "bonded_neighbours_Å": {"N81": "H98 1.01, H100 1.01, H102 1.01", "H102": "N81 1.01"}, "bader_charges_e": {"N81": -1.05, "H102": 0.35}, "homo_lumo_gap_eV": {"r²SCAN+rVV10": 6.23}}]}, "structures": {"about": "Positions in Å of the reacting groups and the atoms that hold them, with the vacuum along +z. The minima and saddles are r²SCAN+rVV10's. The slab is periodic in its plane, so two bonded atoms may be printed a cell apart.", "the path's start": "Ta37 6.17 3.11 8.22; N49 4.69 4.83 8.06; N53 7.78 4.61 8.08; Ta65 4.59 4.54 10.18; Ta68 4.75 1.61 10.25; Ta69 7.71 4.55 10.51; Ta72 7.63 1.66 10.43; N81 7.69 4.92 12.43; N84 5.99 3.14 11.21; N85 9.40 6.17 10.35; N88 9.33 3.09 10.34; N93 3.09 6.13 10.41; N96 3.03 2.99 10.46; H98 7.27 4.37 13.17; H100 8.09 5.77 12.82; H102 5.94 3.10 12.23", "the saddle": "Ta37 6.16 3.10 8.20; N49 4.69 4.84 8.06; N53 7.76 4.60 8.06; Ta65 4.62 4.55 10.18; Ta68 4.78 1.64 10.27; Ta69 7.75 4.56 10.38; Ta72 7.64 1.64 10.43; N81 7.54 4.56 12.48; N84 6.00 3.18 11.12; N85 9.40 6.17 10.36; N88 9.36 3.08 10.37; N93 3.10 6.14 10.41; N96 3.04 3.00 10.41; H98 8.17 4.00 13.04; H100 7.38 5.45 12.95; H102 6.48 3.71 12.13", "the path's end": "Ta37 6.04 3.10 8.19; N49 4.69 4.88 8.04; N53 7.60 4.58 8.01; Ta65 4.59 4.55 10.13; Ta68 4.72 1.56 10.23; Ta69 7.84 4.65 10.23; Ta72 7.66 1.52 10.39; N81 7.83 4.66 12.48; N84 6.19 3.16 10.48; N85 9.43 6.21 10.38; N88 9.36 3.05 10.42; N93 3.08 6.16 10.37; N96 3.07 3.00 10.49; H98 8.68 5.06 12.86; H100 7.07 5.24 12.84; H102 7.72 3.71 12.82"}, "notes_on_the_results": {"doubts": ["By the path's start N81, F97 and F101 have already moved by over 1 Å, with Ta70–F97 and Ta72–F101 formed, and Ta65–N81, Ta70–F101 and Ta80–F97 parted. No saddle was located for that, and one may lie higher.", "The program warned of the electronic state or energy of the surface before the step (unconfirmed state).", "The program warned of the electronic state or energy of the path's start (density in vacuum)."]}, "run_times": ["search for the lowest product with the learned potential PET-MAD and D3(BJ), 4 runs (98 to 102 atoms): 190 to 222 s each on 16 vCPUs (AMD EPYC, Intel Xeon).", "r²SCAN+rVV10 relaxation, with the learned potential PET-MAD choosing the steps (96 atoms): 344 s on 16 vCPUs (AMD EPYC).", "r²SCAN+rVV10 single point, with a search for lower electronic states (96 atoms): 7,739 s on 16 vCPUs (AMD EPYC).", "r²SCAN+rVV10 relaxation of a molecule in the DFT code, with the learned potential PET-MAD choosing the steps, 3 runs (2 to 4 atoms): 11 to 22 s each on 8 vCPUs (AMD EPYC, AMD EPYC 9755).", "r²SCAN+rVV10 single point of a molecule in the DFT code, with a search for lower electronic states, 3 runs (2 to 4 atoms): 17 to 27 s each on 8 vCPUs (AMD EPYC, AMD EPYC 9755).", "r²SCAN+rVV10 relaxation, with the learned potential PET-MAD choosing the steps, 18 runs (98 to 102 atoms): 1,352 to 24,794 s each on 32 vCPUs (AMD EPYC, AMD EPYC 9755, Intel Xeon, Intel Xeon 6975P-C).", "r²SCAN+rVV10 single point, with a search for lower electronic states, 21 runs (98 to 102 atoms): 1,419 to 6,907 s each on 32 vCPUs (AMD EPYC, AMD EPYC 9755, Intel Xeon, Intel Xeon 6975P-C).", "relaxations with the learned potential PET-MAD and D3(BJ), 3 runs (98 to 102 atoms): 192 to 481 s each on 8 vCPUs (AMD EPYC, Intel Xeon).", "search for the step's paths with the learned potential PET-MAD and D3(BJ) (102 atoms): 1,144 s on 16 vCPUs (AMD EPYC).", "starts for a second search with the learned potential PET-MAD and D3(BJ) (102 atoms): 320 s on 8 vCPUs (AMD EPYC).", "searches for saddles and their ends with a learned potential, and not DFT (102 atoms): 105 s on one shared H100.", "single points on a second search's paths with the learned potential PET-MAD and D3(BJ) (102 atoms): 131 s on 4 vCPUs (AMD EPYC).", "r²SCAN+rVV10 search for saddles and their ends in the DFT code, with the learned potential PET-MAD choosing the steps (102 atoms): 16,531 s on 32 vCPUs (AMD EPYC).", "first guesses at the step's saddles with the learned potential PET-MAD and D3(BJ) (102 atoms): 272 s on 16 vCPUs (AMD EPYC).", "relaxations with a learned potential, and not DFT (98 atoms): 15 s on one shared H100.", "checks of the proposed structures with the learned potential PET-MAD and D3(BJ) (102 atoms): 66 s on 8 vCPUs (Intel Xeon).", "rev-vdW-DF2 single point, with a search for lower electronic states, 2 runs (98 to 102 atoms): 741 to 877 s each on 32 vCPUs (AMD EPYC 9755).", "RPBE single point, with a search for lower electronic states, 2 runs (98 to 102 atoms): 1,868 to 2,037 s each on 32 vCPUs (AMD EPYC 9755).", "rev-vdW-DF2 single point of a molecule in the DFT code, with a search for lower electronic states (4 atoms): 10 s on 8 vCPUs (AMD EPYC).", "RPBE single point of a molecule in the DFT code, with a search for lower electronic states (4 atoms): 7 s on 8 vCPUs (AMD EPYC).", "rev-vdW-DF2 single points on 3 structures in the DFT code, with a search for lower electronic states (102 atoms): 2,452 s on 32 vCPUs (Intel Xeon 6975P-C).", "RPBE single points on 3 structures in the DFT code, with a search for lower electronic states (102 atoms): 5,286 s on 32 vCPUs (Intel Xeon Platinum 8488C).", "r²SCAN+rVV10 force constants by finite differences in the DFT code, 4 runs (98 to 102 atoms): 9,482 to 18,541 s each on 32 vCPUs (AMD EPYC 9755, Intel Xeon 6975P-C, Intel Xeon Platinum 8375C).", "r²SCAN+rVV10 force constants by finite differences in the DFT code (4 atoms): 42 s on 8 vCPUs (AMD EPYC)."]}